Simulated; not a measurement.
{"step": "N(CH3)2* → CH3NCH2* + H*", "face": "Ti₅Si₃(0001)", "about": "Part of a network of reactions for the thermal atomic layer deposition of Ti5Si3 on itself. The slab was cut from the crystal at rev-vdW-DF2's lattice (a = 7.444, c = 5.105 Å), and is 7.7 Å thick, with its lowest 53% of atoms held and Si and Ti outermost. In rev-vdW-DF2 it had the lowest surface energy of 13 endings of 3 low-index faces that aren't polar, each in its smallest cell, at chemical potentials midway between those of the film's equilibria with its two neighbouring solids. It's a magnet in rev-vdW-DF2, with up to 0.3 μB on an atom, and the learned potentials that proposed its structures take no spin. In rev-vdW-DF2's tests of this slab with Cl, CO and an adatom, a finer k-mesh than the energies' moved an energy of adsorption by up to 0.005 eV (0.2%), and more held layers by 0.08 eV (3.8%), where the percentages are of those energies' mean size. The moments lie in the slab's held underside, and the calculated crystal has none. They vary by a few μB a cell with the method and the k-mesh, at little cost in energy. r²SCAN+rVV10 would make the clean slab a stronger magnet, and 10 meV an atom lower than without spin, but that state isn't used.", "method": "Plane-wave PAW DFT in our DFT code. rev-vdW-DF2 made the structures and vibrations, from starts that learned potentials proposed, and r²SCAN+rVV10, optB88-vdW and RPBE are single points on those structures. optB88-vdW is close kin to rev-vdW-DF2, so their agreement shows little, and RPBE has no dispersion, so it binds large fragments too weakly. A star marks what is adsorbed. Each fragment is alone in its cell on a clean face, where a film that grows is crowded and rough. Energies are electronic, with no zero-point energy unless they say so. The slab is Ti54Si36, with its lowest 48 atoms held, in a cell of 1.44 nm² by 25 Å, with a dipole correction. Its k-mesh is 2×2 shifted for structures and 3×3 shifted for energies, which are extrapolated from a Gaussian smearing of 0.2 eV. Each energy had a search for lower electronic states. rev-vdW-DF2's also tested for a magnet, and the other methods have spin only where it found one. Wavenumbers are with the slab held still, so by the reduced mass the stretch of a bond to one of its atoms is too low, by up to about half where that atom is much the lighter. Reactants and products are each at their lowest found, and apart, from runs that aren't among those timed here. Atoms count as bonded within 1.22 times the sum of their covalent radii plus 0.1 Å, and hollows of different stacking aren't told apart.", "search": "The learned potential PET-MAD began 18 scans and 40 guesses with the bonds half made, and refined the lowest, which it also tried at 24 other places. Another learned potential climbed from 32 copies of the lowest tops. DFT tried 2 of the lowest paths, and a lower one may exist. Moves between sites and conformers are taken to be faster than the step. One calculator jumped between all these structures, which is the likely cause of any warning on its trajectory's energy.", "known_errors": ["Against 15 barriers of small molecules on Ru, Rh, Ir and NiAl, derived from measurements (three are those of functionals that match molecular beams, one of them RPBE), the mean absolute error was 0.41 eV (46% of the mean size) in rev-vdW-DF2, 0.50 (55%) in r²SCAN+rVV10, 0.35 (39%) in optB88-vdW and 0.16 (18%) in RPBE. On average rev-vdW-DF2 put the 7 from the gas 0.56 eV (77%) too low, the 5 splittings on the surface 0.29 eV (31%) too low and the 3 recombinations 0.28 eV (22%) too high. In rev-vdW-DF2, 29 differences between them of over 0.2 eV (0.87 on average) were 58% off, and 86% had the right sign. So rev-vdW-DF2 missed our pass mark (0.2 eV and 25%, with differences under 50% off and 85% right in sign). RPBE met it. Trends between faces are barely tested. No measured case had a halogen, a precursor or a large ligand, or was on Mo or a silicide.", "A random 162 steps were searched again on PET-MAD alone, about three times as hard and from another seed. In rev-vdW-DF2 its top was over 0.1 eV lower (about 14% of a typical barrier) in 24, and that much higher in 11. Only 10 of the lower ones were converged saddles that lead to the products, and those were at most 0.5 eV lower.", "As a test of the program alone, VASP made r²SCAN+rVV10 single points on the same structures for 1099 steps of smaller fragments without spin. Its barriers differed from our DFT code's by a mean 0.004 eV (0.6% of their mean size), and by at most 0.03."], "outcome": "The top is a saddle that was converged on DFT's forces, with a negative curvature along its mode. DFT relaxations from its two sides gave the structures before and after it. Those could stop at 0.05 eV/Å, so either may be a shelf and no true minimum. The saddle's mode hardly changes the reacting C–H distance, so it's mainly another motion, such as a turn, a slide or an approach to the slab.", "top_above_the_reactants_eV": {"rev-vdW-DF2": 0.78, "r²SCAN+rVV10": 0.81, "optB88-vdW": 0.8, "RPBE": 0.86, "range": "0.08 eV, 10% of their mean size (0.03 eV without RPBE)"}, "reaction_energy_eV": {"rev-vdW-DF2": -1.29, "r²SCAN+rVV10": -1.33, "optB88-vdW": -1.24, "RPBE": -1.05, "range": "0.28 eV, 23% of their mean size (0.09 eV without RPBE)", "signs": "agree"}, "rates": {"about": "By transition-state theory, at kT/h over the highest in free energy of the top and the two sides, with no tunnelling, diffusion or count of equivalent paths. Where two fragments meet, a constant is per site, and is to be multiplied by both coverages. The adsorbate's atoms vibrate harmonically on a rigid slab, with imaginary modes and those under 50 cm⁻¹ raised to that, which understates the entropy of what is loosely bound.", "°C": [200, 300, 400], "forward": {"rev-vdW-DF2_zero_point_change_to_the_top_eV": -0.15, "rev-vdW-DF2_prefactor_over_the_top_at_300_°C_per_s": "4.0e+12", "log10_rate_constant_per_s": {"rev-vdW-DF2": [5.8, 7.1, 7.9], "r²SCAN+rVV10": [5.5, 6.8, 7.7], "optB88-vdW": [5.6, 6.8, 7.7], "RPBE": [4.9, 6.3, 7.3], "range": [0.9, 0.8, 0.6], "range_without_RPBE": [0.3, 0.3, 0.2]}}, "backward": {"rev-vdW-DF2_zero_point_change_to_the_top_eV": -0.01, "rev-vdW-DF2_prefactor_over_the_top_at_300_°C_per_s": "8.0e+12", "log10_rate_constant_per_s": {"rev-vdW-DF2": [-9.1, -5.2, -2.5], "r²SCAN+rVV10": [-9.8, -5.8, -3.0], "optB88-vdW": [-8.9, -5.0, -2.3], "RPBE": [-7.5, -3.9, -1.4], "range": [2.3, 1.9, 1.6], "range_without_RPBE": [0.9, 0.8, 0.7]}}}, "in_rev-vdW-DF2": {"apart": {"N(CH3)2*": "C to 1 Ti (×2); H to 1 Ti (×2); N to 3 Ti", "CH3NCH2*": "C to 1 Si and 1 Ti; H to 1 Ti; N to 3 Ti; C to 1 Ti", "H*": "H to 3 Ti"}, "along_the_path": {"before": {"eV_against_the_top_on_the_structures_mesh": -0.78, "parting_C6–H7_Å": 1.13, "bonded": "C to 1 Ti (×2); H to 1 Ti (×2); N to 3 Ti"}, "top": {"eV_against_the_top_on_the_structures_mesh": 0.0, "parting_C6–H7_Å": 1.84, "bonded": "C to 1 Ti (×2); H to 1 Ti; N to 3 Ti; H to 1 Si and 1 Ti"}, "after": {"eV_against_the_top_on_the_structures_mesh": -0.3, "parting_C6–H7_Å": 2.57, "bonded": "C to 1 Ti (×2); H to 1 Ti; N to 3 Ti; H to 1 Si and 1 Ti"}}, "at_the_top": {"bonds_to_the_slab_Å": {"C1–Ti(s)": [2.41], "H4–Ti(s)": [2.03], "N5–Ti(s)": [2.18, 2.26, 2.34], "C6–Ti(s)": [2.15], "H7–Si(s)": [1.59], "H7–Ti(s)": [1.89]}, "own_bonds_Å": {"C1–H2": 1.1, "C1–H3": 1.1, "C1–H4": 1.14, "C1–N5": 1.48, "N5–C6": 1.48, "C6–H8": 1.1, "C6–H9": 1.1}, "bader_charge_e": -1.48, "bader_charges_e": {"C1": 0.22, "H2": 0.06, "H3": 0.04, "H4": -0.03, "N5": -1.21, "C6": -0.02, "H7": -0.54, "H8": 0.01, "H9": 0.01}, "work_function_eV": {"clean": 4.54, "with_it": 4.16}, "d_band_centre_of_the_bonded_atoms_when_clean_eV": 0.95, "moment_of_the_cell_μB": {"clean": 2.07, "with_it": 0.4}, "largest_move_of_a_slab_atom_Å": 0.27, "wavenumbers_cm-1": "46 143 188 243 279 336 371 431 555 581 830 904 1022 1056 1091 1098 1122 1331 1382 1413 1542 1570 2582 2914 2936 2984 2999", "structure_Å": "C1 0.00 0.00 2.16; H2 -0.56 0.52 2.95; H3 0.80 -0.61 2.61; H4 0.46 0.88 1.61; N5 -0.92 -0.82 1.34; C6 -1.05 -2.12 2.03; H7 -2.51 -2.54 1.00; H8 -1.88 -2.15 2.75; H9 -0.11 -2.42 2.52; Ti(s) 0.59 -0.09 -0.18; Ti(s) -0.94 -2.72 -0.03; Ti(s) -2.40 -0.05 -0.07; Si(s) -3.52 -2.48 -0.23"}}, "doubts": ["Some of these results are doubtful; see the notes after them."], "notes_on_the_results": {"doubts": ["N(CH3)2* has no spin in r²SCAN+rVV10, which would make the slab a stronger magnet. Its energy includes rev-vdW-DF2's change with spin less the clean slab's, of -0.04 eV.", "N(CH3)2* had the program's warning on its electronic state: unconfirmed state.", "CH3NCH2* has no spin in r²SCAN+rVV10, which would make the slab a stronger magnet. Its energy includes rev-vdW-DF2's change with spin less the clean slab's, of -0.02 eV.", "CH3NCH2* had the program's warning on its electronic state: unconfirmed state.", "H* has no spin in r²SCAN+rVV10, which would make the slab a stronger magnet. Its energy includes rev-vdW-DF2's change with spin less the clean slab's, of -0.03 eV.", "H* had the program's warning on its electronic state: changed order, unconfirmed state.", "On a rigid slab the saddle has no imaginary mode, so its lowest one is left out of the rates.", "The top has no spin in r²SCAN+rVV10, which would make the slab a stronger magnet. Its energy includes rev-vdW-DF2's change with spin less the clean slab's, of -0.03 eV.", "The top had the program's warning on its electronic state: unconfirmed state."]}, "run_times": ["a search for a fragment's poses with the learned potential PET-MAD (99 atoms): 537 s on 16 vCPUs (AMD EPYC).", "a search for a step's saddles with the learned potential PET-MAD (99 atoms): 1,277 s on 16 vCPUs (AMD EPYC).", "rev-vdW-DF2 search for a saddle and its ends in our DFT code, with the learned potential PET-MAD choosing the steps (99 atoms): 2,562 s on 16 vCPUs (Intel Xeon).", "rev-vdW-DF2 relaxation of a slab in our DFT code (90 atoms): 360 s on 16 vCPUs (AMD EPYC).", "rev-vdW-DF2 single point on a slab in our DFT code, with a search for lower electronic states, 5 runs (90 to 99 atoms): 38 to 9,352 s each on 16 vCPUs (AMD EPYC, Intel Xeon).", "r²SCAN+rVV10 single point on a slab in our DFT code, with a search for lower electronic states, 2 runs (90 to 99 atoms): 183 to 334 s each on 16 vCPUs (AMD EPYC, Intel Xeon).", "optB88-vdW single point on a slab in our DFT code, with a search for lower electronic states, 2 runs (90 to 99 atoms): 889 to 4,377 s each on 16 vCPUs (AMD EPYC, Intel Xeon).", "RPBE single point on a slab in our DFT code, with a search for lower electronic states, 2 runs (90 to 99 atoms): 1,175 to 1,517 s each on 16 vCPUs (AMD EPYC).", "searches for saddles and their ends with a learned potential, and not DFT (99 atoms): 29 s on one shared H100.", "rev-vdW-DF2 force constants of an adsorbate by finite differences in our DFT code, 2 runs (99 atoms): 1,051 to 3,215 s each on 16 vCPUs (AMD EPYC, Intel Xeon)."]}